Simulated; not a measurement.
{"reaction": "AlEt3(PMe3) → AlEt3 + PMe3", "what": "Loss of PMe3 from triethyl(trimethylphosphine)aluminium as a neutral molecule, in the gas", "ligands": {"Et": "ethyl", "PMe3": "trimethylphosphine"}, "about": "Each species is calculated as one uncharged molecule in vacuum, in its lowest form found, whatever its form in a real solid, liquid or vapour. Molecules are chosen to fill series, and some have never been made.", "series": ["Loss of L from AlEt3L as a neutral molecule, in the gas", "Loss of PMe3 from Al(PMe3)Z3 as a neutral molecule, in the gas"], "method": {"program": "The DFT code, in Gaussian basis sets, with all electrons and scalar relativity (X2C).", "structures": "Shapes, conformers and spins were searched with the learned potential OrbMol-v2. The lowest few of each spin were then relaxed in PBE0-D3(BJ), which also gave the harmonic vibrations. That used x2c-TZVPPall on C and H, and the energies' basis on other atoms.", "energies": "Single points on those structures, each with a search for lower electronic states, in x2c-TZVPPall (quadruple zeta from K on) with added diffuse functions, and with no counterpoise correction. Open shells are unrestricted, and so is a singlet where that lowers it. Each species has the spin that is lowest in ωB97M-V, which is the main method. ωB97M(2) is a double hybrid.", "CCSD(T)": "On restricted Hartree–Fock orbitals, in x2c-TZVPPall, plus MP2's change on going to x2c-QZVPPall with added diffuse functions. Hf to Hg instead have cc-pwCVTZ-PP and cc-pwCVQZ-PP, with core potentials. The valence is correlated, with any shells just under it, and the rest is frozen. It isn't extrapolated to a complete basis.", "thermal_terms": "An ideal gas at 1 bar, of rigid rotors with PBE0-D3(BJ)'s unscaled harmonic vibrations. The entropy of modes under about 100 cm⁻¹ is damped by Grimme's formula. Only one conformer counts, so entropies and free energies of floppy molecules are rough. All the methods share these terms, and the spin–orbit shift.", "charges_and_bond_orders": "Intrinsic charges and spin populations come from the DFT code's own form of intrinsic atomic orbitals, and bond orders are Wiberg–Mayer indices in similar orbitals.", "spin_orbit_coupling": "Only degenerate radicals' first-order lowering is counted, from their PBE0 orbitals, or for a free atom from the DFT code's built-in PBE atom."}, "check_against_measurements": "On 25 measured binding enthalpies of neutral ligands (mostly CO on transition metals, and amines and ethers on group 13), ωB97M-V is off by a mean of 13 kJ/mol (12%), and misses the marks that were set beforehand. Its changes between like molecules are 52% off, and 23 of the 27 clear ones have the right sign. The other methods' mean errors are PBE0-D3(BJ) 14% (a miss), r²SCAN-D4 17% (a miss), ωB97M(2) 27% (a miss), CCSD(T) 9.9% on 18. CCSD(T)'s leaves out 2 cases with a free Cu atom or opposed spins, withheld by a rule made after this check showed that such values can be far off.", "check_of_the_search": "Of 139 random reactions that were searched again, with 2.5 times the effort and other random starts, 0 of 263 species and 2 of 32 saddles came out over 4 kJ/mol lower. The largest fall in a barrier was 41 kJ/mol (13%). The reaction enthalpies moved by a mean of 0.1 kJ/mol (0.04%). That leaves out 1 whose repeat hadn't ended.", "products_less_reactants": {"enthalpy_at_298_K_kJ_per_mol": {"ωB97M-V": 92.9, "PBE0-D3(BJ)": 105.3, "r²SCAN-D4": 100.1, "ωB97M(2)": 92.4, "CCSD(T)": 94.6}, "agreement": "The 5 values agree on its sign. They span 13 kJ/mol, or 14% of ωB97M-V's.", "its_parts_kJ_per_mol": {"ωB97M-V electronic energy": 99.2, "spin–orbit shift": 0.0, "PBE0-D3(BJ) zero-point energy": -6.0, "heating to 298 K": -0.3}, "PBE0-D3(BJ)_entropy_at_298_K_J_per_mol_K": 173, "ωB97M-V_Gibbs_energy_at_1_bar_kJ_per_mol": {"298 K": 41, "500 K": 5, "700 K": -31}, "D3(BJ)_dispersion's_part_of_PBE0's_value_kJ_per_mol": 30.3}, "the_broken_bond_in_PBE0-D3(BJ)": {"ligand": "PMe3", "distances_Å": {"Al–P": 2.495}, "bond_order": 0.57, "relaxed_force_constant_N_per_m": 74, "ligand's_intrinsic_charge_e": 0.38, "ligand's_Bader_charge_e": 0.05, "electronic_energy_to_part_the_unrelaxed_fragments_kJ_per_mol": 140, "their_relaxation_afterwards_kJ_per_mol": {"the rest": -22, "the ligand": -8}}, "ceilings_on_the_rate": {"method": "A rough ceiling, as no path was searched: the equilibrium constant, times the rate at which the two products would rejoin if every collision of hard spheres 5 Å across did so, and at most kT/h. A barrier to rejoining, a change of spin or the need to line up makes the real rate lower, perhaps by powers of ten. It's the forward rate alone, in the high-pressure limit, so a small molecule at a reactor's pressure can be far slower, and a surface far faster. The rates aren't checked against measurements, and an error of 10 kJ/mol changes one 8-fold at 300 °C. The methods share their entropies, whose error can be tenfold too, and isn't in the spread.", "200 °C": {"log10_of_the_rate_per_s": {"ωB97M-V": 8.7, "PBE0-D3(BJ)": 7.3, "r²SCAN-D4": 7.9, "ωB97M(2)": 8.7, "CCSD(T)": 8.5}, "spread_across_methods_in_powers_of_ten": 1.4, "in_ωB97M-V": {"set_by": "the products' parting", "ΔH_kJ_per_mol": 90, "log10_of_the_prefactor_of_exp(−ΔH/RT)_per_s": 18.6}}, "300 °C": {"log10_of_the_rate_per_s": {"ωB97M-V": 10.4, "PBE0-D3(BJ)": 9.3, "r²SCAN-D4": 9.8, "ωB97M(2)": 10.5, "CCSD(T)": 10.3}, "spread_across_methods_in_powers_of_ten": 1.2, "in_ωB97M-V": {"set_by": "the products' parting", "ΔH_kJ_per_mol": 89, "log10_of_the_prefactor_of_exp(−ΔH/RT)_per_s": 18.5}}, "400 °C": {"log10_of_the_rate_per_s": {"ωB97M-V": 11.7, "PBE0-D3(BJ)": 10.7, "r²SCAN-D4": 11.1, "ωB97M(2)": 11.7, "CCSD(T)": 11.5}, "spread_across_methods_in_powers_of_ten": 1.0, "in_ωB97M-V": {"set_by": "the products' parting", "ΔH_kJ_per_mol": 87, "log10_of_the_prefactor_of_exp(−ΔH/RT)_per_s": 18.5}}}, "species": [{"species": "AlEt3(PMe3)", "name": "triethyl(trimethylphosphine)aluminium", "formula": "C9H24AlP", "spin": "singlet", "starts_relaxed": {"by the learned potential": 56, "by DFT, until clearly higher": 2}, "in_PBE0-D3(BJ)": {"bonds_to_the_centre": [{"ligand": "Et", "count": 3, "distances_Å": {"Al–C": 1.992}, "bond_order": 0.78, "relaxed_force_constant_N_per_m": 198, "ligand's_intrinsic_charge_e": -0.41}, {"ligand": "PMe3", "count": 1, "distances_Å": {"Al–P": 2.495}, "bond_order": 0.57, "relaxed_force_constant_N_per_m": 74, "ligand's_intrinsic_charge_e": 0.38}], "angles_degrees": {"C–Al–C": [117], "C–Al–P": [100]}, "centre's_charge_e": {"intrinsic": 0.84, "Bader": 2.29}, "dipole_moment_D": 4.82, "highest_filled_level_eV": -6.22, "orbital_gap_eV": 5.78, "zero_point_energy_kJ_per_mol": 808.0, "entropy_at_298_K_J_per_mol_K": 580, "strongest_harmonic_infrared_bands_[cm⁻¹,km/mol]": [[634, 272], [1031, 47], [3009, 245], [3063, 249], [3090, 122]], "atoms_Å": "Al 0.000 0.000 0.000; C -2.803 -0.594 -0.845; C -1.364 -0.527 -1.353; H -2.925 -1.349 -0.060; H -3.117 0.357 -0.407; H -3.527 -0.842 -1.629; H -1.306 0.197 -2.177; H -1.086 -1.486 -1.810; C 0.497 1.759 2.364; C -0.466 1.519 1.202; H 1.521 1.912 2.012; H 0.533 0.903 3.049; H 0.232 2.630 2.972; H -1.486 1.392 1.585; H -0.513 2.424 0.583; C 2.277 -1.455 -1.275; C 1.911 -0.169 -0.536; H 3.324 -1.489 -1.592; H 1.665 -1.591 -2.171; H 2.112 -2.343 -0.654; H 2.557 -0.048 0.342; H 2.150 0.692 -1.175; C 1.323 -2.259 2.546; P -0.188 -1.909 1.596; C -1.465 -1.711 2.876; C -0.594 -3.507 0.827; H 2.139 -2.467 1.854; H 1.188 -3.111 3.215; H 1.592 -1.379 3.129; H -1.492 -2.568 3.551; H -1.261 -0.804 3.446; H -2.438 -1.596 2.397; H 0.182 -3.765 0.106; H -0.676 -4.301 1.572; H -1.537 -3.414 0.288"}}, {"species": "AlEt3", "name": "triethylaluminium", "formula": "C6H15Al", "spin": "singlet", "starts_relaxed": {"by the learned potential": 32, "by DFT, until clearly higher": 3}, "in_PBE0-D3(BJ)": {"bonds_to_the_centre": [{"ligand": "Et", "count": 3, "distances_Å": {"Al–C": 1.967}, "bond_order": 0.82, "relaxed_force_constant_N_per_m": 216, "ligand's_intrinsic_charge_e": -0.37}], "angles_degrees": {"C–Al–C": [120]}, "centre's_charge_e": {"intrinsic": 1.12, "Bader": 2.27}, "dipole_moment_D": 0.02, "highest_filled_level_eV": -6.91, "orbital_gap_eV": 6.44, "zero_point_energy_kJ_per_mol": 506.6, "entropy_at_298_K_J_per_mol_K": 437, "strongest_harmonic_infrared_bands_[cm⁻¹,km/mol]": [[652, 193], [3007, 70], [3030, 155], [3090, 109], [3102, 104]], "atoms_Å": "Al 0.000 0.000 0.000; C 2.726 -1.173 0.277; C 1.542 -1.016 -0.677; H 3.141 -0.205 0.565; H 2.434 -1.675 1.203; H 3.542 -1.755 -0.160; H 1.177 -2.004 -0.990; H 1.870 -0.548 -1.614; C -1.163 1.589 2.236; C 0.007 0.689 1.842; H -1.109 1.916 3.279; H -2.123 1.083 2.108; H -1.203 2.491 1.620; H 0.057 -0.178 2.516; H 0.959 1.208 2.010; C -1.438 -0.164 -2.606; C -1.563 0.302 -1.155; H -1.220 -1.233 -2.669; H -2.350 0.013 -3.183; H -0.625 0.350 -3.125; H -2.421 -0.189 -0.676; H -1.816 1.369 -1.119"}}, {"species": "PMe3", "name": "trimethylphosphine", "formula": "C3H9P", "smiles": "CP(C)C", "spin": "singlet"}], "run_times": ["search over shapes, conformers and spins, with the learned potential OrbMol-v2, 3 runs (13 to 35 atoms): 17 to 596 s each on 4 vCPUs (AMD EPYC).", "PBE0-D3(BJ) relaxations and vibrations, in the DFT code (35 atoms): 272 s on 16 vCPUs (AMD EPYC).", "single points in four functionals, with PBE0's charges and bond orders, in the DFT code (35 atoms): 143 s on 16 vCPUs (AMD EPYC).", "PBE0-D3(BJ) relaxations and vibrations, in the DFT code (22 atoms): 84 s on 8 vCPUs (AMD EPYC).", "single points in four functionals, with PBE0's charges and bond orders, in the DFT code (22 atoms): 69 s on 8 vCPUs (AMD EPYC).", "PBE0-D3(BJ) relaxations and vibrations, in the DFT code (13 atoms): 23 s on 4 vCPUs (AMD EPYC).", "single points in four functionals, with PBE0's charges and bond orders, in the DFT code (13 atoms): 56 s on 4 vCPUs (AMD EPYC).", "CCSD(T) in a triple-zeta basis, and MP2 in a quadruple-zeta one, in the DFT code (35 atoms): 57 s on one H200.", "CCSD(T) in a triple-zeta basis, and MP2 in a quadruple-zeta one, in the DFT code, 2 runs (13 to 22 atoms): 18 to 281 s each on 16 vCPUs (AMD EPYC).", "PBE0-D3(BJ) single points of the two unrelaxed fragments, in the DFT code (22 atoms): 13 s on 8 vCPUs (AMD EPYC)."]}